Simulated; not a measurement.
{"series": "Ions by the loss of vinyl from Sn(vinyl)X, in the gas", "what_changes": "the ligand X", "about": "These values are gathered from the members' own records, and the series may have further members that aren't given here. A pair of members is compared in the methods that have both. The methods disagree on it if two put it in opposite orders, each by more than any stated margin, and it's otherwise too close to tell if one is within that margin. Signs are counted likewise. A percentage is null where the mean size is within the margin. Agreement between methods doesn't show that they're right.", "quantities": [{"quantity": "the threshold at 0 K of dissociative attachment, with the electron on what is lost, in eV", "methods_and_checks": ["A threshold is the least energy that an electron has to bring for the parts at rest, with no barrier or resonance calculated, and a negative one means that the step gives out energy. Single points in PySCF, in a triple-zeta basis with diffuse functions (quadruple zeta for CCSD(T)), on ωB97X-D3(BJ) structures, with a shared spin–orbit shift and, unless the value is vertical, zero-point energy. A member may never have been made. Each ion has the lowest form that any start reached. Other isomers weren't searched for, and may lie lower. Thresholds of attachment aren't checked against measurements."], "members": [{"member": "e⁻ + SnH(vinyl) → SnH + C2H3⁻ (X = H)", "ωB97M-V": 2.02, "PBE0-D3(BJ)": 2.14, "r²SCAN-D4": 2.06, "B2GP-PLYP-D3(BJ)": 2.17, "CCSD(T)": 2.07}, {"member": "e⁻ + SnMe(vinyl) → SnMe + C2H3⁻ (X = Me)", "ωB97M-V": 2.08, "PBE0-D3(BJ)": 2.19, "r²SCAN-D4": 2.11, "B2GP-PLYP-D3(BJ)": 2.22, "CCSD(T)": 2.13}, {"member": "e⁻ + Sn(vinyl)2 → Sn(vinyl) + C2H3⁻ (X = vinyl, vinyl)", "ωB97M-V": 2.1, "PBE0-D3(BJ)": 2.2, "r²SCAN-D4": 2.13, "B2GP-PLYP-D3(BJ)": 2.23, "CCSD(T)": 2.15}], "agreement": {"margin": 0.05, "all methods": {"on_each_member's_sign": {"agree": 3, "disagree": 0}, "on_each_pair's_order": {"agree": 1, "disagree": 0, "too_close_to_tell": 2}}, "PBE0-D3(BJ) against ωB97M-V": {"on_each_member's_sign": {"agree": 3, "disagree": 0}, "on_each_pair's_order": {"agree": 1, "disagree": 0, "too_close_to_tell": 2}, "mean_difference": 0.11, "mean_absolute_difference_as_percent_of_the_mean_size": 5.3, "mean_absolute_difference_in_changes_between_members_as_percent_of_their_mean_size": 25.0}, "r²SCAN-D4 against ωB97M-V": {"on_each_member's_sign": {"agree": 3, "disagree": 0}, "on_each_pair's_order": {"agree": 1, "disagree": 0, "too_close_to_tell": 2}, "mean_difference": 0.0333, "mean_absolute_difference_as_percent_of_the_mean_size": 1.6, "mean_absolute_difference_in_changes_between_members_as_percent_of_their_mean_size": 12.5}, "B2GP-PLYP-D3(BJ) against ωB97M-V": {"on_each_member's_sign": {"agree": 3, "disagree": 0}, "on_each_pair's_order": {"agree": 1, "disagree": 0, "too_close_to_tell": 2}, "mean_difference": 0.14, "mean_absolute_difference_as_percent_of_the_mean_size": 6.8, "mean_absolute_difference_in_changes_between_members_as_percent_of_their_mean_size": 25.0}, "CCSD(T) against ωB97M-V": {"on_each_member's_sign": {"agree": 3, "disagree": 0}, "on_each_pair's_order": {"agree": 2, "disagree": 0, "too_close_to_tell": 1}, "mean_difference": 0.05, "mean_absolute_difference_as_percent_of_the_mean_size": 2.4, "mean_absolute_difference_in_changes_between_members_as_percent_of_their_mean_size": 0.0}}}, {"quantity": "the threshold at 0 K of dissociative ionisation, in eV", "methods_and_checks": ["A threshold is the least energy that an electron has to bring for the parts at rest, with no barrier or resonance calculated, and a negative one means that the step gives out energy. Single points in PySCF, in a triple-zeta basis with diffuse functions (quadruple zeta for CCSD(T)), on ωB97X-D3(BJ) structures, with a shared spin–orbit shift and, unless the value is vertical, zero-point energy. A member may never have been made. Each ion has the lowest form that any start reached. Other isomers weren't searched for, and may lie lower. The check that follows covers only the members that are marked as within it. On 16 measured thresholds of dissociative ionisation (of halomethanes, three hydrides and three carbonyls), ωB97M-V is off by a mean of 0.25 eV (2.1%), which passes the limit of 3% that was set beforehand, as do its trends."], "members": [{"member": "e⁻ + SnH(vinyl) → SnH⁺ + C2H3 + 2 e⁻ (X = H)", "ωB97M-V": 9.99, "PBE0-D3(BJ)": 10.02, "r²SCAN-D4": 9.99, "B2GP-PLYP-D3(BJ)": 10.03, "CCSD(T)": 10.04}, {"member": "e⁻ + SnMe(vinyl) → SnMe⁺ + C2H3 + 2 e⁻ (X = Me)", "ωB97M-V": 9.5, "PBE0-D3(BJ)": 9.49, "r²SCAN-D4": 9.44, "B2GP-PLYP-D3(BJ)": 9.54, "CCSD(T)": 9.57}, {"member": "e⁻ + Sn(vinyl)2 → Sn(vinyl)⁺ + C2H3 + 2 e⁻ (X = vinyl, vinyl)", "ωB97M-V": 9.49, "PBE0-D3(BJ)": 9.46, "r²SCAN-D4": 9.4, "B2GP-PLYP-D3(BJ)": 9.51, "CCSD(T)": 9.55}], "agreement": {"margin": 0.05, "all methods": {"on_each_member's_sign": {"agree": 3, "disagree": 0}, "on_each_pair's_order": {"agree": 2, "disagree": 0, "too_close_to_tell": 1}}, "PBE0-D3(BJ) against ωB97M-V": {"on_each_member's_sign": {"agree": 3, "disagree": 0}, "on_each_pair's_order": {"agree": 2, "disagree": 0, "too_close_to_tell": 1}, "mean_difference": -0.00333, "mean_absolute_difference_as_percent_of_the_mean_size": 0.2, "mean_absolute_difference_in_changes_between_members_as_percent_of_their_mean_size": 12.0}, "r²SCAN-D4 against ωB97M-V": {"on_each_member's_sign": {"agree": 3, "disagree": 0}, "on_each_pair's_order": {"agree": 2, "disagree": 0, "too_close_to_tell": 1}, "mean_difference": -0.05, "mean_absolute_difference_as_percent_of_the_mean_size": 0.5, "mean_absolute_difference_in_changes_between_members_as_percent_of_their_mean_size": 18.0}, "B2GP-PLYP-D3(BJ) against ωB97M-V": {"on_each_member's_sign": {"agree": 3, "disagree": 0}, "on_each_pair's_order": {"agree": 2, "disagree": 0, "too_close_to_tell": 1}, "mean_difference": 0.0333, "mean_absolute_difference_as_percent_of_the_mean_size": 0.3, "mean_absolute_difference_in_changes_between_members_as_percent_of_their_mean_size": 4.0}, "CCSD(T) against ωB97M-V": {"on_each_member's_sign": {"agree": 3, "disagree": 0}, "on_each_pair's_order": {"agree": 2, "disagree": 0, "too_close_to_tell": 1}, "mean_difference": 0.06, "mean_absolute_difference_as_percent_of_the_mean_size": 0.6, "mean_absolute_difference_in_changes_between_members_as_percent_of_their_mean_size": 4.0}}}, {"quantity": "the threshold at 0 K of dissociative attachment, with the electron on what remains, in eV", "methods_and_checks": ["A threshold is the least energy that an electron has to bring for the parts at rest, with no barrier or resonance calculated, and a negative one means that the step gives out energy. Single points in PySCF, in a triple-zeta basis with diffuse functions (quadruple zeta for CCSD(T)), on ωB97X-D3(BJ) structures, with a shared spin–orbit shift and, unless the value is vertical, zero-point energy. A member may never have been made. Each ion has the lowest form that any start reached. Other isomers weren't searched for, and may lie lower. Thresholds of attachment aren't checked against measurements."], "members": [{"member": "e⁻ + SnH(vinyl) → SnH⁻ + C2H3 (X = H)", "ωB97M-V": 1.64, "PBE0-D3(BJ)": 1.45, "r²SCAN-D4": 1.21, "B2GP-PLYP-D3(BJ)": 1.69, "CCSD(T)": 1.56}, {"member": "e⁻ + SnMe(vinyl) → SnMe⁻ + C2H3 (X = Me)", "ωB97M-V": 1.96, "PBE0-D3(BJ)": 1.77, "r²SCAN-D4": 1.53, "B2GP-PLYP-D3(BJ)": 1.98, "CCSD(T)": 1.87}, {"member": "e⁻ + Sn(vinyl)2 → Sn(vinyl)⁻ + C2H3 (X = vinyl, vinyl)", "ωB97M-V": 1.81, "PBE0-D3(BJ)": 1.61, "r²SCAN-D4": 1.36, "B2GP-PLYP-D3(BJ)": 1.84, "CCSD(T)": 1.73}], "agreement": {"margin": 0.05, "all methods": {"on_each_member's_sign": {"agree": 3, "disagree": 0}, "on_each_pair's_order": {"agree": 3, "disagree": 0}}, "PBE0-D3(BJ) against ωB97M-V": {"on_each_member's_sign": {"agree": 3, "disagree": 0}, "on_each_pair's_order": {"agree": 3, "disagree": 0}, "mean_difference": -0.193, "mean_absolute_difference_as_percent_of_the_mean_size": 10.7, "mean_absolute_difference_in_changes_between_members_as_percent_of_their_mean_size": 3.1}, "r²SCAN-D4 against ωB97M-V": {"on_each_member's_sign": {"agree": 3, "disagree": 0}, "on_each_pair's_order": {"agree": 3, "disagree": 0}, "mean_difference": -0.437, "mean_absolute_difference_as_percent_of_the_mean_size": 24.2, "mean_absolute_difference_in_changes_between_members_as_percent_of_their_mean_size": 6.3}, "B2GP-PLYP-D3(BJ) against ωB97M-V": {"on_each_member's_sign": {"agree": 3, "disagree": 0}, "on_each_pair's_order": {"agree": 3, "disagree": 0}, "mean_difference": 0.0333, "mean_absolute_difference_as_percent_of_the_mean_size": 1.8, "mean_absolute_difference_in_changes_between_members_as_percent_of_their_mean_size": 9.4}, "CCSD(T) against ωB97M-V": {"on_each_member's_sign": {"agree": 3, "disagree": 0}, "on_each_pair's_order": {"agree": 3, "disagree": 0}, "mean_difference": -0.0833, "mean_absolute_difference_as_percent_of_the_mean_size": 4.6, "mean_absolute_difference_in_changes_between_members_as_percent_of_their_mean_size": 3.1}}}]}